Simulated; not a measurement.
{"formula": "SrLaGaO4", "space_group": "I4mm", "property": "relaxed structure and formation energy", "method": {"name": "r²SCAN", "program": "dft", "known_error": "On oxides and halides in our tests, it missed measured formation enthalpies by 0.07 eV per atom and volumes by 1% on average. Its competing phases and elements may have used any of our builds. Put on one zero, their energies agreed within 0.13 meV per atom in nine of ten, but about one magnetic run in fifty ended in another state."}, "notes": ["A learned potential took the relaxation's first steps, and DFT finished it. No distortion of lower symmetry was looked for, except any that an order of spins or orbitals brings, so the crystal may be unstable against one.", "The hull is built from a list of measured and predicted phases of these elements, in the same method. Most of those were relaxed by a learned potential and then loosely by DFT, which in a few left the potential's cell as it was.", "A label such as O1 counts that element's sites, in the structure's order.", "Our list of phases has no other structure of this formula, so none was compared.", "The relaxed crystal is itself among the listed phases, one from the Materials Project.", "The gap in r²SCAN is typically 20 to 30% too narrow, by our tests."], "values": {"formation_energy_eV_per_atom": -2.992, "energy_above_hull_meV_per_atom": 0, "cohesive_energy_eV_per_atom": 5.84, "band_gap_eV": 3.75, "gap_is_direct": false, "least_direct_gap_eV": 3.98, "density_g_per_cm3": 6.42, "volume_Å3_per_atom": 13.31, "magnetic_order": "none", "dimensions_of_bonding": 3, "is_polar": true, "nearest_neighbours_Å": {"Ga–O": 1.93, "La–O": 2.39, "Sr–O": 2.43}, "neighbours": {"Sr": "9 O (1 at 2.43, 4 at 2.67 and 4 at 2.74 Å)", "La": "9 O (1 at 2.39, 4 at 2.58 and 4 at 2.74 Å)", "Ga": "6 O (4 at 1.93, 1 at 2.03 and 1 at 2.16 Å) [GaO₆ octahedron, uneven bonds, angles 86 to 94°]", "O1": "1 Ga at 2.03 Å, 1 La at 2.39 Å and 4 Sr at 2.74 Å", "O2": "1 Ga at 2.16 Å, 1 Sr at 2.43 Å and 4 La at 2.74 Å", "O3": "2 Ga at 1.93 Å (171° apart), 2 La at 2.58 Å and 2 Sr at 2.67 Å"}, "shortest_distances_of_other_pairs_Å": {"Sr–Ga": 3.21, "La–Ga": 3.3, "Sr–La": 3.57, "Sr–Sr": 3.85, "La–La": 3.85, "Ga–Ga": 3.85}, "lowest_mixture_of_other_formulas": [{"formula": "La3GaO6", "space_group": "Cmc2_1", "share_of_atoms": 0.476, "formation_energy_eV_per_atom": -3.342, "structure_is_from": "the Materials Project"}, {"formula": "Sr4Ga2O7", "space_group": "P2_1/c", "share_of_atoms": 0.309, "formation_energy_eV_per_atom": -2.713, "structure_is_by_analogy": true}, {"formula": "Sr2Ga2O5", "space_group": "Pbca", "share_of_atoms": 0.214, "formation_energy_eV_per_atom": -2.596, "structure_is_from": "the Materials Project"}], "energy_above_that_mixture_meV_per_atom": -5}, "measured": ["Measured on SrLaGaO4 (K2NiF4 type, I4/mmm): density 6.388 g/cm³."], "structure": {"cell": {"a": 3.849, "c": 12.575}, "sites": [["Sr", "2a", 0, 0, 0], ["La", "2a", 0, 0, 0.2836], ["Ga", "2a", 0, 0, 0.6353], ["O", "2a", 0, 0, 0.4739], ["O", "2a", 0, 0, 0.8068], ["O", "4b", 0, 0.5, 0.147]], "relaxed_in": "r²SCAN", "before_relaxation": {"source": "a calculated one from the Materials Project", "space_group": "I4mm", "cell": {"a": 3.9, "c": 12.59}, "sites": [["Sr", "2a", 0, 0, 0], ["La", "2a", 0, 0, 0.2838], ["Ga", "2a", 0, 0, 0.6372], ["O", "2a", 0, 0, 0.4709], ["O", "2a", 0, 0, 0.8067], ["O", "4b", 0, 0.5, 0.1469]]}}, "notes_on_the_results": {"notes": ["Through its 9 O, Sr shares faces with 4 Sr, 1 La and 4 Ga, edges with 4 La, and corners with 4 Sr, 4 La and 1 Ga. Through its 9 O, La shares faces with 1 Sr, 4 La and 4 Ga, edges with 4 Sr, and corners with 4 Sr, 4 La and 1 Ga. Through its 6 O, Ga shares faces with 4 Sr and 4 La, and corners with 1 Sr, 1 La and 4 Ga (Ga–O–Ga 171°).", "The formation energy is relative to fcc Sr (ferromagnetic in r²SCAN, unlike the real metal; the moments lower that metal by about 8 meV per Sr atom), double hcp La, α-Ga and O₂ molecules.", "No moments survive from a start with parallel spins.", "The band gap is indirect, from a point near k = (0.25, 0.01, 0) to the zone-boundary point k = (0, 0, 1). The least direct gap lies at the zone-boundary point k = (0, 0, 1). Here k is in the reciprocal axes of the conventional cell."]}, "run_times": {"relaxation_and_ground_state": ["r²SCAN single point, 2 runs (7 atoms): 8 s (400 k-points) and 13 s (100 k-points, spin-polarised) on 4 vCPUs.", "r²SCAN relaxation (7 atoms, 100 k-points, 6 steps): 10 s on 4 vCPUs (AMD EPYC).", "r²SCAN single point with band energies, 3 runs (7 atoms, 100 k-points): from 6 s (bands at 16 k-points) to 8 s (bands at 66 k-points) on 4 vCPUs (AMD EPYC), summing to 21 s.", "Together these used 3.5 vCPU-minutes."]}}